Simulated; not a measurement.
{"formula": "CsSnI2Br", "space_group": "P4/mmm", "property": "Mössbauer parameters", "of": {"nucleus": "119Sn"}, "method": {"name": "r²SCAN+rVV10", "program": "dft", "known_error": "In our tests its isomer shifts missed 27 measured ones by 0.12 mm/s on average, and its splittings were typically a quarter off, and too large for tin(II)."}, "notes": ["The parameters are for atoms at rest. Velocities are for the γ ray of 23.87 keV. The splitting has the sign of eQVzz, for the excited level's tabulated quadrupole moment Q of −132 mb (Stone, IAEA, INDC(NDS)-0833, 2021).", "The isomer shift is against CaSnO₃ or SnO₂, from the density at the nucleus by a straight line that is fitted to the measured shifts of 27 sites. How well it ranks similar crystals hasn't been tested.", "Spin–orbit coupling is left out, which can move the gradients at and beside Sn and I. In our tests it moved some heavy elements' by next to nothing, and Bi's in Bi₂Se₃ by over half.", "The remaining notes are on the crystal's structure and ground state.", "With spin–orbit coupling a gap in r²SCAN+rVV10 is usually too narrow, so it needn't be nearer the real one than the gap without."], "caution": "The crystal's structure or ground state is in some doubt; see the notes after the results.", "values": {"sites": {"Sn": {"isomer_shift_mm_per_s": 3.86, "quadrupole_splitting_mm_per_s": -0.1, "Vzz_1e21_V_per_m2": 1.23, "asymmetry": 0, "Vzz_axis": "along c (towards a neighbouring Br)"}}}, "structure": {"cell": {"a": 6.177, "c": 5.751}, "sites": [["Cs", "1a", 0, 0, 0], ["Sn", "1d", 0.5, 0.5, 0.5], ["I", "2e", 0, 0.5, 0.5], ["Br", "1c", 0.5, 0.5, 0]], "relaxed_in": "r²SCAN+rVV10", "starting_structure": "a calculated one, made by putting other elements into a structure from the Materials Project or the Crystallography Open Database and relaxing it with the learned potential PET-OMat"}, "ground_state": {"method": "r²SCAN+rVV10", "program": "dft", "energy_above_hull_meV_per_atom": 25, "magnetic_order": "none"}, "notes_on_the_results": {"notes": ["By Löwdin's projections, Sn's valence shell holds 1.90 s and 1.71 p electrons, of which the p orbital along the axis of Vzz holds 0.54 electrons, and the two across it 0.58 each on average. These counts move charge from anions to cations, so they compare only between sites with like neighbours, and to about 0.03 electron. In our tests an imbalance of under 0.2 electron followed the gradient poorly. In a few test crystals an s electron was worth about +3.6 mm/s of shift, and a p electron −0.4.", "The remaining notes are on the crystal's structure and ground state.", "The crystal's relaxation began in space group Cm with 5 atoms in the primitive cell, and ended within 0.03 Å of the higher symmetry of space group P4/mmm.", "In r²SCAN+rVV10, a gap as narrow as this crystal's is often half the real one, or less."]}, "run_times": {"this_property": ["r²SCAN+rVV10 single point with electric field gradients (5 atoms, 180 k-points): 30 s on 4 vCPUs (Intel Xeon).", "r²SCAN+rVV10 single point (5 atoms, 180 k-points): 49 s on 4 vCPUs (Intel Xeon).", "Together these used 5.3 vCPU-minutes."]}}